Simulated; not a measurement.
{"formula": "C12H32N2O20P4Sn6", "space_group": "P-1", "property": "orbital make-up of the electronic states", "method": {"name": "r²SCAN+rVV10, with Löwdin's projections of the states", "program": "our DFT code", "known_error": "In our tests on 61 crystals, our DFT code and VASP agreed within 0.05 eV on a centre and 1 point on a share nine times in ten, but another choice of orbitals often changes a share by 10 to 60% of itself, and typically moves a centre by 0.1 eV, or by 0.3 for an early metal's d and 0.7 for a metal's p."}, "notes": ["Our DFT code projects the states on free atoms' orbitals, made orthogonal by Löwdin's method, and our own script averages over energy, so counts and shares are approximate.", "A shell's centre is the mean energy of the middle 80% of its filled states, over all its element's atoms, and its marks are the means around their 10% and 90% points. Its count includes its share of the bonds, so a formally empty shell has one too.", "Energies are from the valence-band top, and states are counted down to −12 eV, or −17 for Sn 5s. A shell may have gaps between its marks, so its centre is a mean and needn't be a level. Weight in a distant band can pull a mark far out, and the centre too.", "The shares of the highest filled and the lowest empty state are means over any states that are degenerate with them. Those within 0.3 eV can differ, since a flatter band nearby can outweigh that state.", "The rest of the states lies in shells that aren't named, such as most elements' outer s, or in no orbital, as between the atoms.", "These states are calculated without spin–orbit coupling, which would split Sn 5p.", "The remaining notes are on the crystal's structure and ground state.", "The gap in r²SCAN+rVV10 is typically 20 to 30% too narrow, by our tests."], "caution": "Some of these results are doubtful; see the notes after them.", "values": {"filled_shells": {"N 2p": {"electrons_per_atom": 3.1, "centre_eV": -7.61, "lower_mark_eV": -11.4, "upper_mark_eV": -3.7}, "H 1s": {"electrons_per_atom": 0.6, "centre_eV": -5.97, "lower_mark_eV": -10.0, "upper_mark_eV": -3.1}, "Sn 5s": {"electrons_per_atom": 1.6, "centre_eV": -3.52, "lower_mark_eV": -8.2, "upper_mark_eV": -0.2}, "Sn 5p": {"electrons_per_atom": 1.2, "centre_eV": -2.92, "lower_mark_eV": -6.9, "upper_mark_eV": -0.3}, "C 2p": {"electrons_per_atom": 3.0, "centre_eV": -5.42, "lower_mark_eV": -9.3, "upper_mark_eV": -2.6}, "P 3p": {"electrons_per_atom": 1.1, "centre_eV": -5.93, "lower_mark_eV": -7.8, "upper_mark_eV": -3.6}, "O 2p": {"electrons_per_atom": 5.0, "centre_eV": -3.79, "lower_mark_eV": -7.6, "upper_mark_eV": -1.6}}, "shares_within_0.3_eV_of_the_valence_band_top_percent": {"Sn 5s": 39, "O 2p": 34, "Sn 5p": 23, "C 2p": 2, "the rest": 2}, "shares_within_0.3_eV_of_the_conduction_band_bottom_percent": {"Sn 5p": 69, "O 2p": 9, "H 1s": 3, "Sn 5s": 1, "P 3p": 1, "C 2p": 1, "the rest": 16}, "shares_of_the_highest_filled_state_percent": {"Sn 5s": 43, "O 2p": 32, "Sn 5p": 22, "C 2p": 2, "the rest": 1}, "shares_of_the_lowest_empty_state_percent": {"Sn 5p": 64, "H 1s": 7, "O 2p": 6, "P 3p": 1, "C 2p": 1, "Sn 5s": 1, "the rest": 20}}, "structure": {"cell": {"a": 6.712, "b": 10.74, "c": 11.439, "alpha": 88.31, "beta": 80.25, "gamma": 73.39}, "sites": [["N", "2i", 0.0546, 0.2101, 0.3268], ["H", "2i", 0.0291, 0.268, 0.2528], ["H", "2i", 0.051, 0.3772, 0.5725], ["H", "2i", 0.099, 0.8072, 0.5016], ["H", "2i", 0.1738, 0.0107, 0.3555], ["H", "2i", 0.1993, 0.4267, 0.3126], ["H", "2i", 0.2131, 0.0586, 0.2062], ["H", "2i", 0.2206, 0.5422, 0.6206], ["H", "2i", 0.268, 0.76, 0.6087], ["H", "2i", 0.2647, 0.1709, 0.447], ["H", "2i", 0.3053, 0.5785, 0.4725], ["H", "2i", 0.3572, 0.3777, 0.4233], ["H", "2i", 0.3799, 0.1904, 0.2981], ["H", "2i", 0.379, 0.9089, 0.4932], ["H", "2i", 0.4213, 0.0946, 0.5986], ["H", "2i", 0.4239, 0.817, 0.2886], ["H", "2i", 0.4319, 0.2524, 0.8259], ["Sn", "2i", 0.091, 0.695, 0.1762], ["Sn", "2i", 0.3361, 0.5814, 0.8785], ["Sn", "2i", 0.3287, 0.8956, 0.9786], ["C", "2i", 0.0205, 0.427, 0.4892], ["C", "2i", 0.0989, 0.072, 0.2882], ["C", "2i", 0.1327, 0.7445, 0.5772], ["C", "2i", 0.1716, 0.6026, 0.5455], ["C", "2i", 0.2137, 0.3711, 0.3942], ["C", "2i", 0.2453, 0.229, 0.3677], ["P", "2i", 0.1284, 0.9799, 0.7361], ["P", "2i", 0.2047, 0.3415, 0.0388], ["O", "2i", 0.0011, 0.6269, 0.8698], ["O", "2i", 0.0344, 0.0974, 0.8215], ["O", "2i", 0.1727, 0.3104, 0.9143], ["O", "2i", 0.2369, 0.0103, 0.6168], ["O", "2i", 0.2509, 0.7227, 0.0112], ["O", "2i", 0.2653, 0.8681, 0.8006], ["O", "2i", 0.2914, 0.4622, 0.0298], ["O", "2i", 0.3621, 0.2277, 0.0884], ["O", "2i", 0.4203, 0.7887, 0.208], ["O", "2i", 0.4695, 0.8602, 0.4232]], "relaxed_in": "r²SCAN+rVV10", "starting_structure": "a measured one from the Crystallography Open Database"}, "ground_state": {"method": "r²SCAN+rVV10", "program": "our DFT code", "energy_above_hull_meV_per_atom": 78, "magnetic_order": "none"}, "notes_on_the_results": {"notes": ["What a shell has below the lowest energy that is counted, as in the 2s bands of N, O and F, is left out, so its count can be short. That limit may run through a band here, so the marks and centres of N 2p may depend on it."]}, "run_times": {"this_property": ["Our DFT code, r²SCAN+rVV10 single point with density of states (76 atoms, 36 k-points, 270-point k-mesh for the density of states): 5.5 min on 16 vCPUs (AMD EPYC)."]}}